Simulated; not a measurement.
{"film": "amorphous Ga–Zn oxide (Ga:Zn = 5:1)", "defect": "one H in an oxygen vacancy", "method": "Plane-wave PAW DFT in VASP 6.6.1, with the potentials In_d, Ga_d_GW, Zn, O and H, at 450 eV, in a periodic amorphous cell of about 72 metal atoms, made self-consistent at the one k-point (¼, ¼, ¼). Each run begins with a rough one in PBEsol, which in a charged cell gives a BRMIX warning, as it starts from neutral atoms. Every run is a single point at a structure that r²SCAN relaxed in our DFT code, in a cell that a learned potential had quenched. A defect's structure is a minimum from a search about one site. It needn't be the lowest there, nor its charge the stable one. The cell has one defect for about 100 O, and a uniform background cancels any charge. Its O are matched to the perfect film's by the least movement, which also names any vacant site, and a distance from the defect is from the nearest of that site and its H. r²SCAN and LAK are meta-GGAs, and HSE06 is a screened hybrid. A shift is a core electron's binding energy, as XPS sees it, less its element's mean in the perfect cell. An initial-state shift has no hole, and is that of the depth of r²SCAN's 1s level, for the metals too. A shift with the hole comes from the cost in total energy of taking an electron from one atom's O 1s, In 3d, Ga 2p or Zn 2p shell and out of the cell, while the valence electrons relax, without spin, and the atoms and the other core electrons are held. That cost less the 1s level's depth is set against its mean over eight O, or two atoms of that metal, drawn at random from the perfect cell, and the difference is added to the initial-state shift. A defect's cell is aligned with the perfect one on the levels of the half of the atoms that lie furthest from the defect. The atoms described are any hydroxyl's O, the nearest metal to any H on metal and, where electrons are trapped, the nearby metal or pair of metals whose spheres gain most s electrons in r²SCAN. Beside an H, those must also match the metals that hold the electrons in our DFT code. If that leaves no O or no metal, the most changed one is added, which is that within 4 Å whose 1s level the defect moves most, up or down. In, Ga and Zn count as bonded to O within 2.65, 2.35 and 2.5 Å, and to H within 2.45, 2.2 and 2.25, and H to O within 1.3.", "film's_making": "The film is modelled by 8 cubic, periodic and stoichiometric cells of 174 atoms, with no surface and no hydrogen of their own. A learned potential cooled each from a melt, at 10 K/ps from 1,900 to 700 K, at no pressure. r²SCAN relaxed the cells to zero pressure, though a cube keeps a shear stress of about 1 GPa, and aged them: it put a vacancy (neutral, and +2) or a proton at each O, or a hydride beside each metal atom, relaxed, undid that and relaxed again, and kept any form that was over 0.04 eV lower with no O–O or metal–metal bond. A wider search can still find lower ones. A sputtered or ALD film isn't made so, and its structure may differ.", "known_errors": "An initial-state shift can have the wrong sign beside a defect: in our first 450 or so defects, r²SCAN's hole added 0.4 to 1.0 eV at a hydroxyl, and took 0.3 to 1.0 eV from a metal with trapped electrons, 0.2 ± 0.1 from a hydride's metal and 0.1 ± 0.2 from an O beside a vacancy. Beside a charged defect that was alone, with no free carriers, the shifts would be roughly 0.2 eV higher for each positive charge and lower for each negative one, which can be 100% of them, and that isn't added. The few drawn atoms leave the zero of the shifts with a hole unsure by about 0.04 eV, or 8% of a shift of 0.5 eV. In five defects' cells, a cutoff of 600 eV or four k-points moved r²SCAN's shifts by at most 0.01 eV, or 2% of their mean size. Between gases, such shifts were within about 5% of those of PySCF with all electrons, though each metal had only two or three gases. No larger cell was tried, and no second code has repeated a film.", "lab_check": "Against hydroxyls' measured O 1s shifts in eight crystalline hydroxides and oxyhydroxides, r²SCAN's were 14% (0.16 eV) off on average, mostly too small, which passes our bar of 25%. LAK's and HSE06's were 12% off. In amorphous InGaZnO₄, ZnGa₂O₄ and ZnAl₂O₄, seven separations of O 1s from a metal's line, less the same in that metal's own oxide, were 92% (0.23 eV) off in r²SCAN, which misses that bar, though the sources themselves scatter by 0.1 to 0.3 eV. The shifts of metal–metal bonds in GaSe and InSe had the right sign and were 33% too small, but are too few for a test. No shift at a vacancy or a hydride was checked.", "series": "XPS shifts: single H atoms in oxygen vacancies in amorphous Ga–Zn oxide (Ga:Zn = 5:1)", "cell": {"name": "cell 1, site 154", "atoms_with_no_defect": "Ga60 Zn12 O102", "side_Å": 12.77, "film's_density_g/cm³": 5.2}, "charge": "−1", "hydrogen_is": "H on metal", "metals_about_the_vacant_site_in_the_perfect_film": "Ga2Zn", "atoms_within_4_Å_of_the_defect_or_described_below,_by_their_numbers_in_this_cell,_xyz_in_Å": "the vacant site: 0.09 -0.74 1.35; H 173: 0.00 0.00 0.00; Ga 53: 0.25 -1.59 0.57; Zn 70: 0.43 1.54 0.35; Ga 50: -0.48 -1.26 2.98; O 109: 1.26 1.43 -1.62; O 130: 1.92 -1.56 -0.38; O 105: -1.51 -1.99 -0.44; O 96: -1.78 1.52 -1.14; O 117: -1.12 1.82 1.62; Ga 19: -2.52 1.20 0.64; O 169: 0.32 -3.69 1.05; O 137: -3.03 -0.39 1.42; O 74: -0.16 -0.05 4.43; O 123: 0.29 -2.80 3.79; Ga 47: -1.36 0.82 -2.81; Ga 31: -2.81 -2.11 0.82; O 77: -0.89 -0.92 -3.03; O 125: -2.11 -3.03 2.23; O 152: 2.55 1.74 1.20; O 75: 2.47 -0.42 3.74; Ga 1: 1.43 -3.74 2.71; O 163: 2.89 -2.87 1.92; O 72: -2.30 -1.16 3.99; Ga 21: 2.48 0.49 -2.56; Ga 14: -1.98 -2.14 -2.21; O 83: 0.89 3.58 -0.33; Ga 27: 0.54 3.03 -2.25; O 139: 0.55 -3.37 -1.71; Ga 59: 2.89 1.24 3.05; Ga 7: 2.13 -2.48 -2.09; Ga 11: 3.59 -2.18 0.35", "about_this_form": ["A wider search in r²SCAN has since found a lower form at this site and charge.", "Its H is bonded as at charge +1, and metals nearby trap the two further electrons. Except in Ga-rich films with no In, such forms nearly always lie over their site's form at +1 in HSE06, even with the Fermi level at the conduction edge."], "atoms": [{"line": "O 1s of atom 139", "is": "the most changed O within 4 Å", "neighbours_(and_how_many_O_each_metal_has)": "Ga at 1.85 Å (5 O), Ga at 1.89 Å (5 O), Ga at 1.89 Å (5 O)", "from_the_defect_Å": 3.82, "in_the_perfect_film": "Ga at 1.91 Å (5 O), Ga at 1.94 Å (5 O), Ga at 1.96 Å (5 O), Ga at 2.16 Å (5 O)", "moved_from_there_Å": 0.11, "initial-state_shift_in_r²SCAN_eV": -0.28, "of_which_the_change_from_the_perfect_film_eV": -0.6, "shift_with_the_hole_eV": {"r²SCAN": -0.22, "LAK": -0.23, "HSE06": -0.21}}, {"line": "Zn 2p of atom 70", "is": "the nearest metal to an H on metal", "neighbours": "O at 2.02, 2.14, 2.19 and 2.29 Å; H at 1.64 Å; nearest metal Ga at 2.91 Å", "from_the_defect_Å": 1.64, "in_the_perfect_film": "O at 2.01, 2.02, 2.12 and 2.15 Å; nearest metal Ga at 3.05 Å", "moved_from_there_Å": 0.53, "initial-state_shift_in_r²SCAN_eV": 0.42, "of_which_the_change_from_the_perfect_film_eV": -0.14, "shift_with_the_hole_eV": {"r²SCAN": 0.18, "LAK": 0.23, "HSE06": 0.18}}, {"line": "Ga 2p of atom 50", "is": "a metal with a share of the trapped electrons", "neighbours": "O at 1.90, 1.91 and 2.09 Å; nearest metal Ga at 2.54 Å", "from_the_defect_Å": 1.79, "in_the_perfect_film": "O at 1.85, 1.86, 1.88 and 1.97 Å; nearest metal Ga at 2.98 Å", "moved_from_there_Å": 0.15, "s_electrons_gained_in_r²SCAN": 0.16, "initial-state_shift_in_r²SCAN_eV": -0.46, "of_which_the_change_from_the_perfect_film_eV": -0.43, "shift_with_the_hole_eV": {"r²SCAN": -0.93, "LAK": -0.93, "HSE06": -0.97}}, {"line": "Ga 2p of atom 53", "is": "a metal with a share of the trapped electrons", "neighbours": "O at 1.92, 2.07 and 2.16 Å; H at 1.70 Å; nearest metal Ga at 2.54 Å", "from_the_defect_Å": 1.17, "in_the_perfect_film": "O at 1.87, 1.88, 1.90, 1.95 and 2.16 Å; nearest metal Ga at 3.01 Å", "moved_from_there_Å": 0.68, "s_electrons_gained_in_r²SCAN": 0.1, "initial-state_shift_in_r²SCAN_eV": 0.0, "of_which_the_change_from_the_perfect_film_eV": -0.13, "shift_with_the_hole_eV": {"r²SCAN": -0.57, "LAK": -0.59, "HSE06": -0.59}}], "other_atoms_within_4_Å": {"columns": "the atom (and its neighbours), its distance from the defect in Å, its initial-state shift in r²SCAN, and the change in that from the perfect film, in eV", "rows": ["O 109 (Ga2Zn) 2.50 -0.47 -0.49", "O 130 (Ga3) 2.50 -0.68 -0.38", "O 105 (Ga3) 2.54 0.20 -0.37", "O 96 (Ga3) 2.61 0.50 0.07", "O 117 (GaZn2) 2.68 -0.59 -0.08", "Ga 19 (4 O) 2.86 0.10 0.02", "O 169 (Ga4) 2.98 -0.17 -0.43", "O 137 (Ga3) 3.14 0.39 -0.09", "O 74 (Ga3) 3.16 -0.55 -0.20", "O 123 (Ga2Zn) 3.19 -0.74 -0.29", "Ga 47 (4 O) 3.23 0.06 0.04", "Ga 31 (4 O) 3.25 -0.08 -0.21", "O 77 (Ga2Zn) 3.28 0.17 -0.03", "O 125 (Ga3) 3.29 -0.15 -0.35", "O 152 (Ga3Zn) 3.31 0.80 -0.14", "O 75 (Ga3) 3.39 0.29 -0.04", "Ga 1 (5 O) 3.56 -0.13 -0.14", "O 163 (Ga3) 3.57 -0.19 -0.07", "O 72 (Ga4) 3.58 -0.07 -0.27", "Ga 21 (4 O) 3.60 -0.07 -0.26", "Ga 14 (4 O) 3.66 0.05 -0.15", "O 83 (Ga2Zn2, was Ga2Zn) 3.70 0.29 0.42", "Ga 27 (5 O) 3.81 -0.15 0.01", "Ga 59 (4 O) 3.83 0.16 0.01", "Ga 7 (5 O) 3.88 -0.25 -0.20", "Ga 11 (5 O) 3.92 -0.12 -0.25"]}, "initial-state_shifts_in_r²SCAN_of_the_cell's_101_O": {"mean_change_from_the_perfect_film_of_the_17_within_4_Å_eV": -0.2, "greatest_eV": {"here": 0.85, "at_the_same_sites_in_the_perfect_film": 0.94}, "number_over_+0.8_eV": {"here": 1, "at_the_same_sites_in_the_perfect_film": 3}}, "rough_addition_to_the_shifts_beside_the_defect_if_it_were_alone,_with_no_background_or_free_carriers,_as_a_point_charge_in_the_film's_calculated_static_permittivity_eV": -0.24, "mean_seconds_for_one_hole_on_16_vCPUs,_with_the_last_two_starting_from_r²SCAN's_orbitals": {"the start in PBEsol": 267, "r²SCAN": 330, "LAK": 338, "HSE06": 3004}, "run_times": ["r²SCAN ground state, with core levels and field gradients, in VASP, 2 runs (174 atoms): 532 to 551 s each on 16 vCPUs (AMD EPYC, Intel Xeon).", "single points with a core hole in r²SCAN, then LAK, then HSE06, in VASP, 4 runs (174 atoms): 3,201 to 5,207 s each on 16 vCPUs (AMD EPYC, Intel Xeon).", "LAK ground state, with core levels and field gradients, in VASP (174 atoms): 470 s on 16 vCPUs (AMD EPYC).", "HSE06 ground state, with core levels and field gradients, in VASP (174 atoms): 4,503 s on 16 vCPUs (AMD EPYC)."]}